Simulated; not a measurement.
{"formula": "CaYAsS", "space_group": "R3m", "property": "band gap", "method": {"name": "HSE06, without phonons or spin–orbit coupling, but for the values that name the coupling", "program": "dft", "known_error": "In our tests on 27 semiconductors to which it gave under 1 eV, HSE06 missed the measured gap by 0.2 eV on average."}, "notes": ["In our tests on 16 gaps under 4 eV, HSE06 with the coupling was 0.2 eV narrower than measured on average, and it can be 1 eV narrower in an ionic crystal.", "Coordinates of k are in the reciprocal axes of the conventional cell."], "values": {"band_gap_eV": 0.99, "gap_type": "indirect", "valence_top_at": "Γ", "conduction_bottom_at": "zone-boundary point k = (0, 0.5, 1)", "least_direct_gap_eV": 1.8, "least_direct_gap_at": "zone-boundary point k = (0, 0.5, 1)", "band_gap_with_spin_orbit_eV": 0.91}, "structure": {"cell": {"a": 4.091, "c": 20.085}, "sites": [["Ca", "3a", 0, 0, 0], ["Y", "3a", 0, 0, 0.4978], ["As", "3a", 0, 0, 0.7533], ["S", "3a", 0, 0, 0.2468]], "relaxed_in": "r²SCAN", "starting_structure": "a calculated one from the Alexandria database"}, "ground_state": {"method": "r²SCAN", "program": "dft", "energy_above_hull_meV_per_atom": 86, "band_gap_eV": 0.7, "magnetic_order": "none"}, "notes_on_the_results": {"notes": ["The gap with spin–orbit coupling is HSE06's, less the 0.08 eV that the coupling takes from the gap in r²SCAN on this structure."]}, "run_times": {"this_property": ["HSE06 single point with band energies (4 atoms, 196 k-points, bands at 1 k-point): 13 s on 16 vCPUs (AMD EPYC).", "r²SCAN+SOC single point with band energies (4 atoms, 196 k-points, with a search for the band edges over many further k-points): 11 s on 16 vCPUs (AMD EPYC).", "Together these used 6.4 vCPU-minutes.", "Of these, the runs added for a study of the band edges with spin–orbit coupling (methods run: r²SCAN+SOC) used 2.9 vCPU-minutes.", "A calculation may also rest on runs that weren't added for it."]}}